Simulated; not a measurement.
{"formula": "BiSc3S6", "space_group": "P2_1/m", "property": "quasiparticle band gap", "method": {"name": "G₀W₀ from r²SCAN, without phonons or spin–orbit coupling, but for the values that name the coupling", "program": "dft", "known_error": "In our tests on nine simple compounds of Tl, Pb or Bi, G₀W₀ from r²SCAN was 0.3 eV too wide on average with spin–orbit coupling."}, "notes": ["For the gap with spin–orbit coupling, each band edge is moved as the coupling moves it in r²SCAN.", "Excitons absorb light below this gap: by some tens of meV in a covalent semiconductor, by up to several tenths of an eV in an oxide, and by 1 to 4 eV where molecular ions or separate groups, such as NO₂⁻ or VO₄³⁻, hold them.", "The DFT code gives the quasiparticle levels, and our own scripts extrapolate them in plane waves and k-points and interpolate them onto a denser mesh of k-points.", "Coordinates of k are in the reciprocal axes of the conventional cell."], "values": {"band_gap_eV": 2.76, "gap_type": "indirect, but nearly direct", "valence_top_at": "zone-boundary point k = (0.5, 0, 0)", "conduction_bottom_at": "Γ", "least_direct_gap_eV": 2.78, "least_direct_gap_at": "near k = (0.27, 0, −0.09)", "numerical_error_eV": 0.05, "quasiparticle_weight_at_valence_top": 0.76, "quasiparticle_weight_at_conduction_bottom": 0.75, "gap_between_the_same_states_in_r²SCAN_eV": 1.85, "gap_between_the_same_states_with_bare_exchange_eV": 9.6, "band_gap_with_spin_orbit_eV": 2.49, "gap_type_with_spin_orbit": "indirect", "valence_top_with_spin_orbit_at": "near k = (0.33, 0, −0.08)", "conduction_bottom_with_spin_orbit_at": "zone-boundary point k = (0, 0, 0.5)", "least_direct_gap_with_spin_orbit_eV": 2.57}, "structure": {"cell": {"a": 10.748, "b": 3.813, "c": 10.882, "beta": 109.63}, "sites": [["Bi", "2e", 0.0355, 0.25, 0.1917], ["Sc", "2e", 0.1607, 0.25, 0.5858], ["Sc", "2e", 0.4416, 0.25, 0.337], ["Sc", "2e", 0.6693, 0.25, 0.9953], ["S", "2e", 0.1223, 0.25, 0.97], ["S", "2e", 0.3911, 0.25, 0.5576], ["S", "2e", 0.4801, 0.25, 0.1144], ["S", "2e", 0.7215, 0.25, 0.7715], ["S", "2e", 0.7976, 0.25, 0.247], ["S", "2e", 0.9197, 0.25, 0.5837]], "relaxed_in": "r²SCAN", "starting_structure": "a calculated one from the Alexandria database"}, "ground_state": {"method": "r²SCAN", "program": "dft", "energy_above_hull_meV_per_atom": 47, "band_gap_eV": 1.84, "band_gap_with_spin_orbit_eV": 1.56, "magnetic_order": "none"}, "notes_on_the_results": {"notes": ["On 20 k-points, with the screening and the empty bands cut off at 100 eV, G₀W₀'s gap is an unconverged 2.71 eV. Extrapolating the mesh, from 8 and 20 points, changes that by 0.00 eV. Extrapolating the basis, by runs with harder PAW files and cutoffs of up to 260 eV on a coarser mesh, and by a remainder that is fitted to higher cutoffs in small cells, changes it by +0.05 eV. The numerical error is about ±0.05 eV, mostly from the basis."]}, "run_times": {"this_property": ["G₀W₀@r²SCAN quasiparticle energies with their ground state, 2 runs (20 atoms, 1,038 bands, 100 eV screening cutoff): 24 s (8 k-points) and 87 s (20 k-points) on 16 vCPUs (AMD EPYC).", "G₀W₀@r²SCAN quasiparticle energies with their ground state, 3 runs (20 atoms, 2 k-points): from 24 s (1,038 bands, 100 eV screening cutoff) to 84 s (2,114 bands, 165 eV screening cutoff) on 4 vCPUs (AMD EPYC), summing to 2.4 min.", "G₀W₀@r²SCAN quasiparticle energies with their ground state (20 atoms, 2 k-points, 4,091 bands, 260 eV screening cutoff): 74 s on 60 vCPUs (Intel Xeon).", "r²SCAN single point with band energies, 2 runs (20 atoms, 24 k-points): 8 s (bands at 2 k-points) and 13 s (bands at 9 k-points) on 4 vCPUs (AMD EPYC).", "r²SCAN+SOC single point with band energies (20 atoms, 24 k-points, with a search for the band edges over many further k-points): 23 s on 16 vCPUs (AMD EPYC).", "Together these used 2.0 vCPU-hours."]}}